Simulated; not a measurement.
{"formula": "Sc2Si2O7", "space_group": "Fd-3m", "property": "point defect", "of": {"defect": "O vacancy", "site": ["O", "48f", 0.4261, 0.125, 0.125]}, "method": {"name": "DD-RSH-CAM supercell at one k-point, with the atoms held where r²SCAN left them after a search in PBEsol, and corrected for its size", "program": "VASP 6.6.1, with our DFT code for the band gap and the permittivities, and pydefect 0.10.1 for the correction", "known_error": "Seven anion vacancies' levels were 0.2 eV from measured ones on average."}, "notes": ["The remaining notes are on the crystal's structure and ground state.", "The measured crystal that matches it was made under high pressure, and may be only metastable at normal pressure.", "A real form can lie above another if it is made at high pressure or temperature. DFT can also misrank two forms, as r²SCAN puts rutile above anatase, and hcp Co above bcc.", "The gap in r²SCAN is typically 20 to 30% too narrow, by our tests."], "caution": "Some of these results are doubtful; see the notes after them.", "values": {"host_band_gap_eV": 7.25, "stable_charges": [2, 1, 0], "further_charges_may_be_stable": true, "transition_levels": [{"charges": "+2/+1", "above_valence_band_eV": 5.08, "below_conduction_band_eV": 2.17}, {"charges": "+1/0", "above_valence_band_eV": 5.11, "below_conduction_band_eV": 2.14}]}, "structure": {"origin_choice": 2, "cell": {"a": 9.286}, "sites": [["Sc", "16c", 0, 0, 0], ["Si", "16d", 0.5, 0.5, 0.5], ["O", "8a", 0.125, 0.125, 0.125], ["O", "48f", 0.4261, 0.125, 0.125]], "relaxed_in": "r²SCAN", "starting_structure": "a measured one from the Crystallography Open Database"}, "ground_state": {"method": "r²SCAN", "program": "our DFT code", "energy_above_hull_meV_per_atom": 68, "magnetic_order": "none"}, "notes_on_the_results": {"notes": ["Charges from +2 to 0 were calculated, in a supercell of 88 atoms whose images lie 9.3 Å apart. There, at one mean-value k-point, away from Γ, VASP relaxed eight defect structures with PBEsol, and then, with r²SCAN, the best at each charge that the defect held. A relaxation stops, often at its first step in the second functional, once it is predicted to gain under 4 meV more in the first or 8 meV in the second, and that gain is counted. One that runs out of steps may have up to 50 meV left. The size correction (after Kumagai and Oba) uses a static permittivity of 23. Of two sites it is on the one that is lowest at a charge of +2, by 3.26 eV in PBEsol. Its other charges were started only there, and on another site its levels may differ.", "VASP then ran DD-RSH-CAM on three of the defect's structures and on the perfect cell, with the atoms held. Those are the states that were stable in r²SCAN or might become so, and the hybrid hasn't tested any other charge. The valence-band top is the perfect cell's highest level, moved by r²SCAN's step from its k-point to the true top, and the gap of 7.2 eV is DD-RSH-CAM's by our DFT code. DD-RSH-CAM's share of exact exchange falls from 100% at short range to 24% at long range, which is the inverse of the crystal's electronic permittivity, and is half way between at 0.3 Å.", "As the Fermi level rises through the gap, the defect's charge goes from +2 to +1, then 0. (+2/+1) lies 5.08 eV above the valence-band top and 2.17 eV below the conduction-band bottom. (+1/0) lies 5.11 eV above the valence-band top and 2.14 eV below the conduction-band bottom. No negative state was found to be stable in the gap.", "Counting from the valence-band top, the study from r²SCAN's energies, in HSE06's gap of 5.7 eV, has (+2/+1) at 4.07 eV; (+1/0) at 4.08 eV. That puts (+2/+1) 1.61 eV and (+1/0) 1.60 eV below HSE06's conduction-band bottom.", "At a charge of +2, its 2 nearest Si (at first 1.78 Å away) move about 0.25 Å outwards. At a charge of +1, with one unpaired electron, its 2 nearest Si (at first 1.78 Å away) move about 0.05 Å outwards. At a charge of 0, its 2 nearest Si (at first 1.78 Å away) move about 0.1 Å inwards.", "No run was made at a negative charge, since the search stops where PBEsol shows no level of the defect's own for more electrons, so such a state isn't ruled out.", "The charge +1 is stable by only 0.02 eV, which is within this method's error, so it may not be stable at all. In our tests on nine oxides of Zn, Cd or main-group metals, DD-RSH-CAM's gap was always wider than the measured one, by 0.7 eV on average. So this gap may be too wide, and levels may lie nearer one edge or both than is given.", "The remaining notes are on the crystal's structure and ground state.", "The crystal lies 68 meV per atom above another structure of this formula, a measured one (COD 1528085) in space group C2/m."]}, "run_times": {"this_property": ["Our DFT code, r²SCAN DFPT permittivity and Born charges with their ground state (22 atoms, 4×4×4 k-mesh, further k-points of its own for the field's response): 9 s on 16 vCPUs (AMD EPYC).", "Our DFT code, RPA@r²SCAN dielectric matrix at one q-point with its ground state (22 atoms, 4 k-points, 835 empty bands, 150 eV screening cutoff): 15 s on 16 vCPUs (AMD EPYC).", "Our DFT code, DD-RSH-CAM single point (22 atoms, 3×3×3 k-mesh): 8 s on 16 vCPUs (Intel Xeon 6975P-C).", "Our DFT code, DD-RSH-CAM's screened stand-in single point with band energies (22 atoms, 3×3×3 k-mesh, bands at 3 k-points): 40 s on 16 vCPUs (AMD EPYC).", "Our DFT code, r²SCAN single point (22 atoms, 4×4×4 k-mesh): 7 s on 4 vCPUs (AMD EPYC).", "Our DFT code, HSE06 single point with band energies (22 atoms, 3×3×3 k-mesh, bands at 3 k-points): 28 s on 16 vCPUs (AMD EPYC).", "Our DFT code, r²SCAN single point with band energies (22 atoms, 5×5×5 k-mesh, bands at 4 k-points): 4 s on 4 vCPUs (Intel Xeon 6975P-C).", "Our DFT code, r²SCAN DFPT Γ-point phonons, permittivity and Born charges with their ground state (22 atoms, 4×4×4 k-mesh, further k-points of its own for the field's response): 33 s on 16 vCPUs (AMD EPYC).", "pydefect, finite-size charge corrections, 9 runs: 2 to 3 s each on 4 vCPUs (AMD EPYC), summing to 23 s.", "Its runs, timed or not, include those on the perfect crystal, and the semilocal search for the defect's structures."]}}